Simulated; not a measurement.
{"formula": "NiPtSb4", "space_group": "P2/m", "property": "surface energy and work function", "of": {"face": "(1 1 0)", "termination": "2 Sb, with NiPt at 0.69 Å beneath it as cut"}, "method": {"name": "r²SCAN on a slab", "program": "dft", "known_error": "In our r²SCAN tests, work functions were 0.2 eV too low on average and up to 0.7 (37 faces of 16 crystals), and five elements' mean surface energies within 21% of measurement; compounds' are untested."}, "notes": ["The slab has no spin, so any moment that Ni would take up at the face is left out.", "The surface stress is rough: in our test on one face of a metal, it went from 0.8 to 1.9 N/m with the mesh and the thickness.", "The cut breaks 4.7 Ni–Sb (2.60 Å) and 4.7 Pt–Sb (2.68 Å) bonds per nm², for the two new faces together.", "The slab is bare and stoichiometric. A learned potential (PET-OMat) chose its cut and starting positions, from which r²SCAN relaxed it. A reconstruction may have been missed, and no other thickness was tried.", "The values leave out spin–orbit coupling."], "caution": "The crystal's structure or ground state is in some doubt; see the notes after the results.", "values": {"surface_energy_J_per_m2": 0.66, "work_function_eV": 4.8, "tensile_surface_stress_averaged_over_directions_N_per_m": 0.1, "outer_atoms_move_out_from_slab_middle_A": {"Sb": {"least": -0.2, "greatest": -0.08}}}, "structure": {"cell": {"a": 5.286, "b": 3.986, "c": 6.414, "beta": 90.61}, "sites": [["Ni", "1a", 0, 0, 0], ["Pt", "1h", 0.5, 0.5, 0.5], ["Sb", "2m", 0.2061, 0, 0.3572], ["Sb", "2n", 0.2744, 0.5, 0.8722]], "relaxed_in": "r²SCAN", "starting_structure": "a guess, made by putting other elements into another crystal's structure, and relaxing or resizing it with learned potentials", "slab": {"atoms": 30, "thickness_A": 15.9, "surface_cell": {"a": 6.41, "b": 6.62, "gamma": 89.5}}}, "ground_state": {"method": "r²SCAN", "program": "dft", "energy_above_hull_meV_per_atom": 11, "magnetic_order": "none"}, "notes_on_the_results": {"notes": ["The remaining notes are on the crystal's structure and ground state.", "Learned potentials relaxed some other structures of this formula and put them higher, and DFT didn't calculate them, so one may still be lower."]}, "run_times": {"this_property": ["The learned potential PET-OMat, first guess at the structure, which DFT may not use (6 atoms): 10 s on 4 vCPUs (AMD EPYC).", "The learned potential PET-OMat, screening and relaxations of candidate slabs, 3 runs (at most 112 atoms): from 40 s (1 face) to 3.5 min (14 faces) on 16 vCPUs (AMD EPYC), summing to 5.2 min.", "r²SCAN relaxation in a fixed cell, 4 runs (cell with vacuum): from 46 s (12 atoms, 70 k-points, 5 steps) to 2.1 min (30 atoms, 36 k-points, 6 steps) on 16 vCPUs (Intel Xeon), summing to 5.6 min.", "r²SCAN single point, 7 runs: from 11 s (6 atoms, 1,694 k-points) to 2.6 min (30 atoms, 81 k-points, cell with vacuum) on 16 vCPUs, summing to 8.0 min.", "Together these used 5.0 vCPU-hours.", "These runs were for 4 cuts of its faces together."]}}